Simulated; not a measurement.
{"formula": "La2GdV2N6", "space_group": "I4/mmm", "property": "magnetic ground state among collinear orders", "method": {"name": "r²SCAN", "program": "dft", "known_error": "On compounds whose moments are Gd's in our tests, it told rightly whether a magnet has a net moment or is an antiferromagnet in 74 of 88, and gave a net moment to 14 of the 68 antiferromagnets. Its competing phases and elements may have used any of our builds. Put on one zero, their energies agreed within 0.13 meV per atom in nine of ten, but about one magnetic run in fifty ended in another state."}, "notes": ["The moments are spins alone, and a site's is that within a sphere whose radius is about 0.4 of its atom's shortest bond.", "r²SCAN can choose the wrong magnetic order in a metal."], "caution": "Some of these results are doubtful; see the notes after them.", "structure": {"cell": {"a": 3.866, "c": 19.574}, "sites": [["La", "4e", 0, 0, 0.1765], ["Gd", "2a", 0, 0, 0], ["V", "4e", 0, 0, 0.4011], ["N", "4e", 0, 0, 0.3091], ["N", "8g", 0, 0.5, 0.0819]], "relaxed_in": "r²SCAN", "starting_structure": "a calculated one from the Open Quantum Materials Database"}, "values": {"magnetic_order": "antiferromagnetic", "kind_of_order_is_decided_in_this_method": false, "net_moment_μB_per_formula_unit": 0.0, "site_moments_μB": {"Gd": [6.9, -6.9]}, "list_of_orders": [{"order": "the ground state's order (spins opposed in half of the Gd–Gd pairs at 3.87 Å and half at 10.16 Å)", "energy_meV_per_magnetic_atom": -2.6}, {"order": "spins opposed in all of the Gd–Gd pairs at 3.87 Å and half at 10.16 Å", "energy_meV_per_magnetic_atom": -1.0}, {"order": "spins opposed in none of the Gd–Gd pairs at 3.87 Å and all at 10.16 Å", "energy_meV_per_magnetic_atom": -0.1}, {"order": "parallel spins", "energy_meV_per_magnetic_atom": 0}]}, "ground_state": {"method": "r²SCAN", "program": "dft", "energy_above_hull_meV_per_atom": 0}, "notes_on_the_results": {"notes": ["By their coarse meshes of k-points, the list's energies can be several meV off.", "The magnetic order is undecided, since the lowest states are too close to rank with confidence. One of them has a net moment of 7.1 μB per formula unit, and the values are for another. Spins are opposed in half of the Gd–Gd pairs at 3.87 Å and in all at 5.47 Å. The spins form alternating (101) layers, 3.8 Å apart.", "This is the lowest state found from eight collinear starts. The list's distances and energies, per Gd, are from rougher runs with fewer k-points, on the structure relaxed from parallel spins. With the full k-points, and relaxed only where that promised a gain, this state lies 2.5 meV per Gd below parallel spins. Relaxing this order promised next to no gain, so its structure is the one to which the parallel start relaxed."]}}